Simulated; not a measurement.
{"formula": "KAu(IO3)4", "space_group": "P1", "property": "band gap under pressure", "method": {"name": "r²SCAN, from cells of slightly less and more volume with the shape and atoms relaxed, at 0 K", "program": "dft", "known_error": "In our tests of r²SCAN on nine mostly stiff crystals without moments, the gap's dE/d ln V was on average 1.0 eV from the measured one and its dE/dP 7 meV per GPa, though a soft crystal's error per GPa can be many times that."}, "notes": ["The slopes leave out spin–orbit coupling, which can change them.", "The remaining notes are on the crystal's structure and ground state.", "In our tests on compounds of Rh, Ir, Pd, Pt or Au with oxygen or a halogen, the gap in r²SCAN was typically 30 to 50% narrower than HSE06's, which may itself be too wide."], "caution": "Some of these results are doubtful; see the notes after them.", "values": {"gap_slope_with_pressure_meV_per_GPa": 5.5, "gap_slope_with_log_volume_eV": -0.1, "least_direct_gap_slope_with_log_volume_eV": -0.06, "hydrostatic_bulk_modulus_GPa": 18.9}, "structure": {"cell": {"a": 5.745, "b": 7.258, "c": 8.151, "alpha": 105.17, "beta": 93.59, "gamma": 112.18}, "sites": [["K", "1a", 0.0011, 0.0013, 0.0015], ["Au", "1a", 0.223, 0.9982, 0.4874], ["I", "1a", 0.3102, 0.6874, 0.699], ["I", "1a", 0.3171, 0.6434, 0.1785], ["I", "1a", 0.6206, 0.3458, 0.8588], ["I", "1a", 0.6921, 0.3085, 0.3505], ["O", "1a", 0.0327, 0.4028, 0.1152], ["O", "1a", 0.075, 0.7651, 0.5874], ["O", "1a", 0.1213, 0.8012, 0.2496], ["O", "1a", 0.1604, 0.6825, 0.8866], ["O", "1a", 0.2918, 0.2016, 0.7205], ["O", "1a", 0.3491, 0.231, 0.3839], ["O", "1a", 0.4494, 0.6528, 0.388], ["O", "1a", 0.4902, 0.3293, 0.0536], ["O", "1a", 0.5697, 0.9425, 0.7758], ["O", "1a", 0.6293, 0.5988, 0.8675], ["O", "1a", 0.6758, 0.0567, 0.2336], ["O", "1a", 0.8312, 0.3303, 0.564]], "relaxed_in": "r²SCAN", "starting_structure": "a calculated one from the Materials Project"}, "ground_state": {"method": "r²SCAN", "program": "dft", "energy_above_hull_meV_per_atom": 0, "band_gap_eV": 2.56, "band_gap_with_spin_orbit_eV": 2.54, "magnetic_order": "none"}, "notes_on_the_results": {"notes": ["With 2% less and more volume (steps of 0.02 in ln V), and the shape and atoms relaxed, the pressure changes by +0.40 and −0.36 GPa, which is a bulk modulus of 18.9 GPa. Each 1% of volume changes a by 0.54%, b by 0.30% and c by 0.21%, and the angles too.", "The r²SCAN gap changes by +2 meV when squeezed and by −3 meV when stretched, so dE/d ln V is −0.10 eV and dE/dP is 5.5 meV per GPa.", "The least direct gap changes by +1 meV when squeezed and by −2 meV when stretched, so its dE/d ln V is −0.06 eV and its dE/dP is 3.1 meV per GPa.", "A slope of under 1 eV in the volume is within the method's error, so even its sign is unsure."]}, "run_times": {"this_property": ["r²SCAN relaxation in a fixed cell, 9 runs (18 atoms, 140 k-points): from 59 s (3 steps) to 2.0 min (6 steps) on 16 vCPUs (AMD EPYC), summing to 14 min.", "r²SCAN single point with band energies, 3 runs (18 atoms): from 18 s (36 k-points, bands at 80 k-points) to 20 s (48 k-points, bands at 72 k-points) on 16 vCPUs (AMD EPYC), summing to 57 s.", "Together these used 3.9 vCPU-hours."]}}